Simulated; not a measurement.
{"formula": "C10H18N8S2", "space_group": "C2/c", "property": "electric field gradients and quadrupole couplings", "method": {"name": "r²SCAN+rVV10", "program": "dft", "known_error": "In our tests on 74 crystals, 83 quadrupole couplings of various elements lay typically 10% from the measured ones, and within 25% four times in five, though small ones can be far off."}, "notes": ["The gradients are for atoms at rest. Vzz is the tensor's principal value of largest size. A coupling is the size of eQVzz/h, for the isotope's tabulated quadrupole moment Q (Stone, IAEA, INDC(NDS)-0833, 2021). A site's number counts its element's sites in the structure's order.", "Our tests had no ²H, and no ¹⁴N in a molecule. Where water or a CH₃, NH₃ or NH₄ group turns, a measured coupling is an average, and can be far smaller.", "The remaining notes are on the crystal's structure and ground state.", "In a crystal of molecules, the gap in r²SCAN+rVV10 was typically 35 to 45% narrower than by G₀W₀ in our tests."], "caution": "Some of these results are doubtful; see the notes after them.", "structure": {"cell": {"a": 17.876, "b": 9.517, "c": 9.305, "beta": 116.19}, "sites": [["C", "8f", -0.0013, 0.1235, 0.167], ["C", "8f", 0.0439, 0.2446, 0.5962], ["C", "8f", 0.0455, 0.2509, 0.4346], ["C", "8f", 0.1944, 0.3491, 0.7994], ["C", "8f", 0.2482, 0.4658, 0.5148], ["H", "8f", 0.0203, 0.2453, 0.9185], ["H", "8f", 0.0151, 0.348, 0.3747], ["H", "8f", 0.0329, 0.028, 0.3966], ["H", "8f", 0.0623, 0.1196, 0.1782], ["H", "8f", 0.0754, 0.1517, 0.665], ["H", "8f", 0.11, 0.2546, 0.4511], ["H", "8f", 0.1943, 0.0399, 0.3749], ["H", "8f", 0.1959, 0.486, 0.5423], ["H", "8f", 0.2387, 0.3688, 0.4467], ["N", "8f", 0.1715, 0.1442, 0.048], ["N", "8f", 0.1882, 0.2464, 0.1486], ["N", "8f", 0.2291, 0.2454, 0.7538], ["N", "8f", 0.2448, 0.0825, 0.078], ["S", "8f", 0.0909, 0.3965, 0.7228]], "relaxed_in": "r²SCAN+rVV10", "starting_structure": "a measured one from the Crystallography Open Database"}, "values": {"sites": {"C1": {"Vzz_1e21_V_per_m2": -0.6, "asymmetry": 0.92}, "C2": {"Vzz_1e21_V_per_m2": 3.39, "asymmetry": 0.15}, "C3": {"Vzz_1e21_V_per_m2": 0.9, "asymmetry": 0.68}, "C4": {"Vzz_1e21_V_per_m2": -1.3, "asymmetry": 0.19}, "C5": {"Vzz_1e21_V_per_m2": 4.05, "asymmetry": 0.04}, "H1": {"Vzz_1e21_V_per_m2": 2.65, "asymmetry": 0.05, "isotope": "2H", "quadrupole_coupling_size_MHz": 0.183, "highest_NQR_line_MHz": 0.14}, "H2": {"Vzz_1e21_V_per_m2": 2.75, "asymmetry": 0.04, "isotope": "2H", "quadrupole_coupling_size_MHz": 0.19, "highest_NQR_line_MHz": 0.144}, "H3": {"Vzz_1e21_V_per_m2": 2.69, "asymmetry": 0.03, "isotope": "2H", "quadrupole_coupling_size_MHz": 0.186, "highest_NQR_line_MHz": 0.141}, "H4": {"Vzz_1e21_V_per_m2": 2.71, "asymmetry": 0.04, "isotope": "2H", "quadrupole_coupling_size_MHz": 0.188, "highest_NQR_line_MHz": 0.142}, "H5": {"Vzz_1e21_V_per_m2": 2.74, "asymmetry": 0.05, "isotope": "2H", "quadrupole_coupling_size_MHz": 0.19, "highest_NQR_line_MHz": 0.144}, "H6": {"Vzz_1e21_V_per_m2": 2.74, "asymmetry": 0.03, "isotope": "2H", "quadrupole_coupling_size_MHz": 0.19, "highest_NQR_line_MHz": 0.144}, "H7": {"Vzz_1e21_V_per_m2": 2.79, "asymmetry": 0.08, "isotope": "2H", "quadrupole_coupling_size_MHz": 0.193, "highest_NQR_line_MHz": 0.149}, "H8": {"Vzz_1e21_V_per_m2": 2.69, "asymmetry": 0.09, "isotope": "2H", "quadrupole_coupling_size_MHz": 0.186, "highest_NQR_line_MHz": 0.144}, "H9": {"Vzz_1e21_V_per_m2": 2.7, "asymmetry": 0.08, "isotope": "2H", "quadrupole_coupling_size_MHz": 0.186, "highest_NQR_line_MHz": 0.143}, "N1": {"Vzz_1e21_V_per_m2": -8.66, "asymmetry": 0.79, "Vzz_axis": "at 44° to its shortest bond (to N)", "isotope": "14N", "quadrupole_coupling_size_MHz": 4.28, "highest_NQR_line_MHz": 4.06}, "N2": {"Vzz_1e21_V_per_m2": -9.32, "asymmetry": 0.42, "Vzz_axis": "at 54° to its shortest bond (to N)", "isotope": "14N", "quadrupole_coupling_size_MHz": 4.6, "highest_NQR_line_MHz": 3.93}, "N3": {"Vzz_1e21_V_per_m2": -8.35, "asymmetry": 0.67, "Vzz_axis": "at 43° to its shortest bond (to C)", "isotope": "14N", "quadrupole_coupling_size_MHz": 4.13, "highest_NQR_line_MHz": 3.78}, "N4": {"Vzz_1e21_V_per_m2": -6.21, "asymmetry": 0.53, "Vzz_axis": "at 88° to its shortest bond (to C)", "isotope": "14N", "quadrupole_coupling_size_MHz": 3.07, "highest_NQR_line_MHz": 2.71}, "S": {"Vzz_1e21_V_per_m2": -23.1, "asymmetry": 0.85, "isotope": "33S", "quadrupole_coupling_size_MHz": 38.8, "highest_NQR_line_MHz": 21.6}}}, "ground_state": {"method": "r²SCAN+rVV10", "program": "dft", "energy_above_hull_meV_per_atom": 247, "magnetic_order": "none"}, "notes_on_the_results": {"notes": ["By Löwdin's projections, N1's p orbital along the axis of Vzz holds 1.47 electrons, and the two across it 1.07 each on average; N2's p orbital along the axis of Vzz holds 1.48 electrons, and the two across it 1.05 each on average; N3's p orbital along the axis of Vzz holds 1.54 electrons, and the two across it 1.13 each on average. These counts move charge from anions to cations, so they compare only between sites with like neighbours, and to about 0.03 electron. In our tests such counts followed large changes of a gradient, but not always those of about 10%.", "Where the asymmetry is near 1, Vzz's sign and axis say little.", "The remaining notes are on the crystal's structure and ground state.", "Its volume ends 8% smaller than in the measured structure from which it began. The calculation leaves out thermal and zero-point expansion."]}, "run_times": {"this_property": ["r²SCAN+rVV10 single point with electric field gradients (76 atoms, 60 k-points): 17 s on 16 vCPUs (AMD EPYC).", "r²SCAN+rVV10 single point (76 atoms, 60 k-points): 55 s on 16 vCPUs (Intel Xeon).", "Together these used 19 vCPU-minutes."]}}